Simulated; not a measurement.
{"formula": "Cu3AsS4", "space_group": "I-42m", "property": "core-level binding energy in X-ray photoemission", "of": {"line": "S 2p3/2"}, "method": {"name": "HSE06 without the valence electrons' spin–orbit coupling, with a core electron taken out of one atom in a supercell of 64 atoms, and the valence electrons relaxed (ΔSCF)", "program": "dft", "known_error": "In our tests without moments, this calculation in HSE06 missed 25 measured lines of B to Ti by 0.45 eV on average, mostly on the low side."}, "notes": ["Counted from the valence band's top, an energy tells as much of that top as of the atom's charge, and a spectrum that is counted from the Fermi level would lie higher.", "The energies are the calculation's own, with no measured line to set their scale. In the supercell, the DFT code's search for a lower state of the electrons was off. Satellites, vibrations and surfaces are left out.", "The remaining notes are on the crystal's structure and ground state.", "r²SCAN puts Cu's and Ag's filled d levels too high, so such a compound's gap is typically 0.6 to 1.1 eV too narrow, and can close."], "caution": "Some of these results are doubtful; see the notes after them.", "structure": {"cell": {"a": 5.258, "c": 10.481}, "sites": [["Cu", "2a", 0, 0, 0], ["Cu", "4d", 0, 0.5, 0.25], ["As", "2b", 0, 0, 0.5], ["S", "8i", 0.2531, 0.2531, 0.1258]], "relaxed_in": "r²SCAN", "starting_structure": "a calculated one from the Materials Cloud three-dimensional crystals database, as copied in the data set Massive Atomic Diversity"}, "values": {"binding_energy_from_the_valence_band_top_eV": null, "counted_from": "the valence band's top"}, "ground_state": {"method": "r²SCAN", "program": "dft", "energy_above_hull_meV_per_atom": 22, "magnetic_order": "none"}, "notes_on_the_results": {"notes": ["The hole leaves the supercell charged, and the permittivity with which that is corrected for couldn't be calculated. So the energies are too low, by up to about 1.5 eV in a supercell of the usual size, and aren't counted as this crystal's values. The range over the sites needs no such correction.", "These are the figures that aren't counted. S 161.55 eV.", "In HSE06 it has a gap of 0.7 eV on this calculation's k-points, where its ground state's own bands leave none. The zero is that of those few points."]}, "run_times": {"this_property": ["HSE06 single point (8 atoms, 6×6×6 k-mesh): 50 s on 16 vCPUs (AMD EPYC).", "HSE06 ΔSCF core-level binding energy from a ground state and a spin-polarised core-hole run (64 atoms, 9 k-points): 2.1 h on 32 vCPUs (Intel Xeon).", "r²SCAN single point, 2 runs (8 atoms): 3 s (72 k-points) and 5 s (6×6×6 k-mesh) on 4 vCPUs (AMD EPYC).", "r²SCAN ΔSCF core-level binding energy from a ground state and a spin-polarised core-hole run (64 atoms, 3×3×3 k-mesh): 3.6 min on 16 vCPUs (AMD EPYC).", "Together these used 67 vCPU-hours."]}}